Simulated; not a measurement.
{"step": "CH3CH2C(O)CHCHC* → CH3CHC(O)CHCHC* + H*", "face": "Rh(211)", "about": "Part of a network of reactions for the thermal atomic layer deposition of Rh on itself. The slab was cut from the crystal at rev-vdW-DF2's lattice (a = 3.811 Å), and is 8.4 Å thick, with its lowest 50% of atoms held. It has (111) terraces three atoms wide, between (100) steps. In rev-vdW-DF2's tests of this slab with Cl, CO and an adatom, a finer k-mesh than the energies' moved an energy of adsorption by up to 0.02 eV (1.3%), a wider cell (where the site was the same) by 0.006 eV (0.4%), and more held layers by 0.03 eV (1.7%), where the percentages are of those energies' mean size. The clean slab has no moment in rev-vdW-DF2, but r²SCAN+rVV10 has a magnetic state that is 2 meV an atom lower, which isn't used.", "method": "Plane-wave PAW DFT in our DFT code. rev-vdW-DF2 made the structures and vibrations, from starts that learned potentials proposed, and r²SCAN+rVV10, optB88-vdW and RPBE are single points on those structures. optB88-vdW is close kin to rev-vdW-DF2, so their agreement shows little, and RPBE has no dispersion, so it binds large fragments too weakly. A star marks what is adsorbed. Each fragment is alone in its cell on a clean face, where a film that grows is crowded and rough. Energies are electronic, with no zero-point energy unless they say so. The slab is Rh72, with its lowest 36 atoms held, in a cell of 1.07 nm² by 25 Å, with a dipole correction. Its k-mesh is 2×2 shifted for structures and 3×3 for energies, which are extrapolated from a Gaussian smearing of 0.2 eV. Each energy had a search for lower electronic states. rev-vdW-DF2's also tested for a magnet, and the other methods have spin only where it found one. Wavenumbers are with the slab held still, so by the reduced mass the stretch of a bond to one of its atoms is too low, by up to about half where that atom is much the lighter. Reactants and products are each at their lowest found, and apart, from runs that aren't among those timed here. Atoms count as bonded within 1.22 times the sum of their covalent radii plus 0.1 Å, and hollows of different stacking aren't told apart.", "search": "The learned potential PET-MAD began 18 scans and 40 guesses with the bonds half made, and refined the lowest, which it also tried at 24 other places. Another learned potential climbed from 32 copies of the lowest tops. DFT tried 4 of the lowest paths, and a lower one may exist. Moves between sites and conformers are taken to be faster than the step. One calculator jumped between all these structures, which is the likely cause of any warning on its trajectory's energy.", "known_errors": ["Against 15 barriers of small molecules on Ru, Rh, Ir and NiAl, derived from measurements (three are those of functionals that match molecular beams, one of them RPBE), the mean absolute error was 0.41 eV (46% of the mean size) in rev-vdW-DF2, 0.50 (55%) in r²SCAN+rVV10, 0.35 (39%) in optB88-vdW and 0.16 (18%) in RPBE. On average rev-vdW-DF2 put the 7 from the gas 0.56 eV (77%) too low, the 5 splittings on the surface 0.29 eV (31%) too low and the 3 recombinations 0.28 eV (22%) too high. In rev-vdW-DF2, 29 differences between them of over 0.2 eV (0.87 on average) were 58% off, and 86% had the right sign. So rev-vdW-DF2 missed our pass mark (0.2 eV and 25%, with differences under 50% off and 85% right in sign). RPBE met it. Trends between faces are barely tested. No measured case had a halogen, a precursor or a large ligand, or was on Mo or a silicide.", "A random 162 steps were searched again on PET-MAD alone, about three times as hard and from another seed. In rev-vdW-DF2 its top was over 0.1 eV lower (about 14% of a typical barrier) in 24, and that much higher in 11. Only 10 of the lower ones were converged saddles that lead to the products, and those were at most 0.5 eV lower.", "As a test of the program alone, VASP made r²SCAN+rVV10 single points on the same structures for 1099 steps of smaller fragments without spin. Its barriers differed from our DFT code's by a mean 0.004 eV (0.6% of their mean size), and by at most 0.03."], "outcome": "The top is a saddle that was converged on DFT's forces, with a negative curvature along its mode. DFT relaxations from its two sides gave the structures before and after it. Those could stop at 0.05 eV/Å, so either may be a shelf and no true minimum.", "top_above_the_reactants_eV": {"rev-vdW-DF2": 0.45, "r²SCAN+rVV10": 0.42, "optB88-vdW": 0.59, "RPBE": 0.53, "range": "0.17 eV, 34% of their mean size (0.17 eV without RPBE)"}, "reaction_energy_eV": {"rev-vdW-DF2": -0.17, "r²SCAN+rVV10": -0.28, "optB88-vdW": -0.05, "RPBE": -0.02, "range": "0.26 eV, 200% of their mean size (0.23 eV without RPBE)", "signs": "too near zero to tell"}, "rates": {"about": "By transition-state theory, at kT/h over the highest in free energy of the top and the two sides, with no tunnelling, diffusion or count of equivalent paths. Where two fragments meet, a constant is per site, and is to be multiplied by both coverages. The adsorbate's atoms vibrate harmonically on a rigid slab, with imaginary modes and those under 50 cm⁻¹ raised to that, which understates the entropy of what is loosely bound.", "°C": [200, 300, 400], "forward": {"rev-vdW-DF2_zero_point_change_to_the_top_eV": -0.19, "rev-vdW-DF2_prefactor_over_the_top_at_300_°C_per_s": "1.0e+13", "log10_rate_constant_per_s": {"rev-vdW-DF2": [10.1, 10.7, 11.1], "r²SCAN+rVV10": [10.4, 10.9, 11.3], "optB88-vdW": [8.5, 9.4, 10.0], "RPBE": [9.3, 10.0, 10.5], "range": [1.9, 1.5, 1.3], "range_without_RPBE": [1.9, 1.5, 1.3]}}, "backward": {"rev-vdW-DF2_zero_point_change_to_the_top_eV": 0.01, "rev-vdW-DF2_prefactor_over_the_top_at_300_°C_per_s": "5.5e+12", "log10_rate_constant_per_s": {"rev-vdW-DF2": [6.0, 7.2, 8.1], "r²SCAN+rVV10": [5.2, 6.5, 7.5], "optB88-vdW": [5.7, 7.0, 7.9], "RPBE": [6.8, 7.9, 8.6], "range": [1.6, 1.4, 1.1], "range_without_RPBE": [0.8, 0.7, 0.6]}}}, "in_rev-vdW-DF2": {"apart": {"CH3CH2C(O)CHCHC*": "C to 3 Rh; C to 1 Rh (×3); O to 2 Rh", "CH3CHC(O)CHCHC*": "C to 4 Rh; C to 1 Rh (×4); O to 1 Rh", "H*": "H to 2 Rh"}, "along_the_path": {"before": {"eV_against_the_top_on_the_structures_mesh": -0.13, "parting_C8–H10_Å": 1.18, "bonded": "C to 4 Rh; C to 1 Rh (×4); O to 1 Rh; H to 1 Rh"}, "top": {"eV_against_the_top_on_the_structures_mesh": 0.0, "parting_C8–H10_Å": 1.49, "bonded": "C to 4 Rh; C to 1 Rh (×4); O to 1 Rh; H to 1 Rh"}, "after": {"eV_against_the_top_on_the_structures_mesh": -0.53, "parting_C8–H10_Å": 2.56, "bonded": "C to 4 Rh; C to 1 Rh (×4); O to 1 Rh; H to 2 Rh"}}, "at_the_top": {"bonds_to_the_slab_Å": {"C1–Rh(s)": [2.14, 2.15, 2.16, 2.17], "C2–Rh(s)": [2.22], "C4–Rh(s)": [2.16], "C6–Rh(s)": [2.33], "O7–Rh(s)": [2.06], "C8–Rh(s)": [2.28], "H10–Rh(s)": [1.67]}, "own_bonds_Å": {"C1–C2": 1.48, "C2–C4": 1.44, "C4–C6": 1.48, "C6–O7": 1.32, "C6–C8": 1.47, "C8–C11": 1.52}, "bader_charge_e": -0.77, "bader_charges_e": {"C1": -0.39, "C2": -0.06, "C4": -0.1, "C6": 0.64, "O7": -1.03, "C8": -0.06, "C11": 0.04}, "work_function_eV": {"clean": 5.15, "with_it": 4.6}, "d_band_centre_of_the_bonded_atoms_when_clean_eV": -1.71, "largest_move_of_a_slab_atom_Å": 0.12, "wavenumbers_cm-1": "797i 84 108 143 166 213 261 282 310 351 368 397 442 458 517 555 591 633 816 840 853 938 992 1017 1045 1093 1141 1151 1221 1229 1322 1358 1363 1432 1442 1752 2937 2973 3002 3005 3011 3024", "structure_Å": "C1 0.00 0.00 0.22; C2 0.97 0.78 1.01; H3 1.81 0.23 1.47; C4 0.84 2.18 1.34; H5 -0.18 2.59 1.38; C6 1.93 3.06 1.82; O7 3.17 2.59 1.91; C8 1.64 4.40 2.36; H9 2.53 4.79 2.87; H10 1.44 5.54 1.42; C11 0.34 4.63 3.11; H12 0.26 5.68 3.43; H13 0.31 3.99 4.01; H14 -0.54 4.40 2.50; Rh(s) 1.32 -0.47 -1.41; Rh(s) -0.76 1.24 -1.38; Rh(s) -2.12 -0.45 0.05; Rh(s) -0.07 -2.13 0.03; Rh(s) 1.64 2.07 -0.66; Rh(s) 1.96 4.64 0.11; Rh(s) 4.09 2.89 0.09"}}, "run_times": ["a search for a fragment's poses with the learned potential PET-MAD (86 atoms): 897 s on 16 vCPUs (AMD EPYC).", "a search for a step's saddles with the learned potential PET-MAD (86 atoms): 946 s on 16 vCPUs (Intel Xeon).", "rev-vdW-DF2 search for a saddle and its ends in our DFT code, with the learned potential PET-MAD choosing the steps, 2 runs (86 atoms): 848 to 1,090 s each on 16 vCPUs (AMD EPYC, Intel Xeon).", "rev-vdW-DF2 relaxation of a slab in our DFT code (72 atoms): 34 s on 16 vCPUs (AMD EPYC).", "rev-vdW-DF2 single point on a slab in our DFT code, with a search for lower electronic states, 3 runs (72 to 86 atoms): 25 to 422 s each on 16 vCPUs (AMD EPYC).", "r²SCAN+rVV10 single point on a slab in our DFT code, with a search for lower electronic states, 2 runs (72 to 86 atoms): 122 to 181 s each on 16 vCPUs (AMD EPYC).", "optB88-vdW single point on a slab in our DFT code, with a search for lower electronic states, 2 runs (72 to 86 atoms): 38 to 84 s each on 16 vCPUs (AMD EPYC, Intel Xeon).", "RPBE single point on a slab in our DFT code, with a search for lower electronic states, 2 runs (72 to 86 atoms): 29 to 98 s each on 16 vCPUs (AMD EPYC, Intel Xeon).", "searches for saddles and their ends with a learned potential, and not DFT (86 atoms): 25 s on one shared H100.", "rev-vdW-DF2 force constants of an adsorbate by finite differences in our DFT code, 3 runs (86 atoms): 501 to 561 s each on 16 vCPUs (AMD EPYC)."]}